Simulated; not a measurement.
{"formula": "KZr2(AsO4)3", "space_group": "R-3c", "property": "Bader charges", "method": {"name": "r²SCAN, with Bader's analysis of the density", "program": "our DFT code", "known_error": "In our tests on over 100 crystals, our DFT code's and VASP's mean charges of an element differed by 0.01 e in the median, and by about 0.3 e at most, in perchlorates, where our DFT code's match a calculation with all the electrons."}, "notes": ["A Bader charge is not an oxidation state: in a salt it's usually smaller, and in an alloy it also counts how the atoms share the space.", "Our own script averages the atoms' charges, and gives any maximum of the density on a bond between two like atoms of a non-metal or metalloid to those atoms.", "The remaining notes are on the crystal's structure and ground state.", "The gap in r²SCAN is typically 20 to 30% too narrow, by our tests."], "values": {"mean_charges_e": {"K": 0.9, "Zr": 2.8, "As": 2.93, "O": -1.27}, "mean_basin_volumes_Å3": {"K": 21.7, "Zr": 10.1, "As": 7.8, "O": 17.9}}, "structure": {"cell": {"a": 9.134, "c": 24.494}, "sites": [["K", "6b", 0, 0, 0], ["Zr", "12c", 0, 0, 0.1471], ["As", "18e", 0.2849, 0, 0.25], ["O", "36f", 0.0279, 0.191, 0.9063], ["O", "36f", 0.0411, 0.2038, 0.1946]], "relaxed_in": "r²SCAN", "starting_structure": "a calculated one from the Materials Project"}, "ground_state": {"method": "r²SCAN", "program": "our DFT code", "energy_above_hull_meV_per_atom": 0, "magnetic_order": "none"}, "notes_on_the_results": {"notes": ["The basins leave out 5% of the cell, where the density is under 0.001 electrons per bohr³."]}, "run_times": {"this_property": ["Our DFT code, r²SCAN single point with Bader charges (36 atoms, 4×4×4 k-mesh): 17 s on 16 vCPUs (AMD EPYC)."]}}